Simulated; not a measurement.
{"formula": "W2MoTe2Se4", "space_group": "P3m1", "property": "band gap", "method": {"name": "HSE06, without phonons or spin–orbit coupling, but for the values that name the coupling", "program": "dft", "known_error": "In our tests on 27 semiconductors to which it gave under 1 eV, HSE06 missed the measured gap by 0.2 eV on average."}, "notes": ["The change that spin–orbit coupling makes to the gap is from HSE06 made self-consistent with it.", "In our tests on 16 gaps under 4 eV, HSE06 with the coupling was 0.2 eV narrower than measured on average, and it can be 1 eV narrower in an ionic crystal.", "The remaining notes are on the crystal's structure and ground state.", "The ground state's two gaps alone don't show whether spin–orbit coupling has inverted the bands."], "caution": "The crystal's structure or ground state is in some doubt; see the notes after the results.", "structure": {"cell": {"a": 3.376, "c": 20.891}, "sites": [["W", "1a", 0, 0, 0], ["W", "1b", "1/3", "2/3", 0.3297], ["Mo", "1a", 0, 0, 0.6406], ["Te", "1b", "1/3", "2/3", 0.0893], ["Te", "1b", "1/3", "2/3", 0.9107], ["Se", "1a", 0, 0, 0.2512], ["Se", "1a", 0, 0, 0.4081], ["Se", "1b", "1/3", "2/3", 0.5623], ["Se", "1b", "1/3", "2/3", 0.7188]], "relaxed_in": "r²SCAN+rVV10", "starting_structure": "a calculated one from the Alexandria database"}, "values": {"band_gap_eV": 0.78, "gap_type": "direct", "valence_top_at": "H", "conduction_bottom_at": "H", "least_direct_gap_eV": 0.78, "band_gap_with_spin_orbit_eV": 0.47, "least_direct_gap_with_spin_orbit_eV": 0.47}, "ground_state": {"method": "r²SCAN+rVV10", "program": "dft", "energy_above_hull_meV_per_atom": 66, "band_gap_eV": 0.52, "band_gap_with_spin_orbit_eV": 0.29, "magnetic_order": "none"}, "notes_on_the_results": {"notes": ["The conduction bands are as low at K, to within 0.01 eV.", "The remaining notes are on the crystal's structure and ground state.", "Another structure of this formula, one from the Materials Project in space group P-6m2, lies 26 meV per atom below the crystal."]}, "run_times": {"this_property": ["HSE06 single point with band energies, 2 runs (9 atoms): 47 s (98 k-points, bands at 7 k-points) and 73 s (144 k-points, bands at 6 k-points) on 16 vCPUs.", "HSE06 single point, 2 runs (9 atoms): 23 s (98 k-points) and 26 s (144 k-points) on 16 vCPUs (AMD EPYC).", "HSE06+SOC single point with band energies, 2 runs (9 atoms, 98 k-points): 5.9 min (bands at 2 k-points) and 6.9 min (bands at 4 k-points) on 32 vCPUs (Intel Xeon).", "Together these used 7.6 vCPU-hours."]}}